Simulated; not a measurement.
{"material": "amorphous Dy₂Sr₂O₅ on GaN", "family": "amorphous insulators on GaN and silicon carbide", "design": {"channel": "GaN", "host": "Dy", "guest": "Sr", "share": 0.5, "nitrogen": 0}, "what": "one periodic stack of partly crystallised Dy₂Sr₂O₅ and GaN(0001), with two interfaces", "formula": "Dy22Ga120Sr22H18N120O64", "method": "Quenched from the melt with the learned potential PET-MAD, and partly relaxed in r²SCAN (our DFT code) with the channel's inner planes held. The barriers use this stack's line-up, HSE06 edges for the channel, and dielectric-dependent PBE0 edges for the vibrating glass. The channel is two mirrored halves, whose backs are capped with hydrogen and face each other across a gap.", "check_against_measurements": {"summary": "Barriers for holes were compared with 18 photoemission values from three groups, mostly of simple oxides on GaN. A change of insulator within one group's values was 0.63 eV off, against 1.03 eV for predicting no change, but among the metal oxides alone it was hardly better than predicting no change. Barriers for electrons failed the same check (1.6 eV off, no better than no change), and oxynitrides, the interface's own dipole and the other properties are unchecked.", "properties": {"barrier for holes": {"bar": "missed, with an error in a change of 0.63 eV, where 0.5 was allowed and predicting no change gives 1.03", "least_change_taken_as_resolved": "0.65 eV"}}, "failed": {"barrier for electrons": "an error in a change of 1.63 eV, against a bar of 0.50 and 1.60 for predicting no change"}}, "known_limit": "Against 12 measured cases on GaN and SiC, ten of this method's conduction edges were within about 0.8 eV, as often high as low. MgO's was about 3 eV too low, and that of an oxide of Al and Ti 1.5 eV too high. So a change in the barrier for electrons between insulators was no better than predicting none. Where our DFT code holds a lanthanide's 4f shell in the core, it uses pslibrary's PAW files with an added f projector. That projector was set by agreement with VASP, so a repeat in VASP isn't wholly independent.", "caveats": ["The learned potential treated Dy as Y. DFT has Dy with its 4f shell in the core, so the edges leave out any 4f levels.", "By our own rule, a cell is partly crystallised if its cations' strongest Bragg peak is over half a perfect crystal's. Glassy ones have 0.15 to 0.4 of it, and some lie between.", "The hybrid's gaps of these glasses can miss those of real films by about 2 eV either way. Silica's is 9.9 eV against a measured 8.9 (Afanas'ev and Stesmans, 2000), and MgO's barriers on GaN are 2.3 eV for holes and 0.1 for electrons, against a measured 1.2 and 2.8 (Supardan and colleagues, 2019)."], "quench_ps": 13.8, "partly_crystallised": true, "strongest_bragg_peak_of_the_cations": 0.581, "barriers_ev": {"electrons": 0.716, "holes": 1.023}, "r2scan_gap_at_one_k_point_ev": 2.068, "largest_force_left_ev_angstrom": 0.057, "structure_from_learned_potential": {"lattice_angstrom": [[9.567, 5.524, 0.0], [-9.567, 5.524, 0.0], [0.0, 0.0, 48.938]], "sites_fractional": [["Ga", 0.0028, 0.5009, 0.5737], ["Ga", 0.19, 0.8406, 0.5747], ["Ga", 0.9878, 0.9805, 0.574], ["Ga", 0.1742, 0.3312, 0.5734], ["Ga", 0.3224, 0.6515, 0.5735], ["Ga", 0.3296, 0.1638, 0.5749], ["Ga", 0.5099, 0.511, 0.575], ["Ga", 0.6653, 0.8393, 0.5756], ["Ga", 0.5085, 0.0107, 0.5769], ["Ga", 0.6671, 0.3311, 0.5622], ["Ga", 0.8375, 0.6653, 0.5751], ["Ga", 0.8497, 0.173, 0.5731], ["N", 0.1661, 0.6668, 0.5597], ["N", 0.3464, 0.0102, 0.5603], ["N", 0.1601, 0.1546, 0.5609], ["N", 0.3411, 0.4962, 0.5593], ["N", 0.4939, 0.8332, 0.563], ["N", 0.4994, 0.3353, 0.5614], ["N", 0.6745, 0.6757, 0.5613], ["N", 0.8318, 0.9985, 0.5601], ["N", 0.6768, 0.1672, 0.5595], ["N", 0.835, 0.4997, 0.5589], ["N", 0.0102, 0.8261, 0.5611], ["N", 0.0114, 0.3397, 0.5596], ["Ga", 0.1668, 0.6673, 0.5204], ["Ga", 0.335, 0.0012, 0.5207], ["Ga", 0.1649, 0.1644, 0.521], ["Ga", 0.334, 0.4996, 0.5202], ["Ga", 0.4989, 0.8331, 0.5219], ["Ga", 0.4958, 0.3337, 0.5198], ["Ga", 0.668, 0.6685, 0.5212], ["Ga", 0.8331, 0.999, 0.5205], ["Ga", 0.6674, 0.1625, 0.5192], ["Ga", 0.8372, 0.5038, 0.5191], ["Ga", 0.0021, 0.8325, 0.5212], ["Ga", 0.0019, 0.3346, 0.5203], ["N", 0.0, 0.5, 0.5072], ["N", 0.1667, 0.8333, 0.5072], ["N", 0.0, 0.0, 0.5072], ["N", 0.1667, 0.3333, 0.5072], ["N", 0.3333, 0.6667, 0.5072], ["N", 0.3333, 0.1667, 0.5072], ["N", 0.5, 0.5, 0.5072], ["N", 0.6667, 0.8333, 0.5072], ["N", 0.5, 0.0, 0.5072], ["N", 0.6667, 0.3333, 0.5072], ["N", 0.8333, 0.6667, 0.5072], ["N", 0.8333, 0.1667, 0.5072], ["Ga", 0.0, 0.5, 0.4672], ["Ga", 0.1667, 0.8333, 0.4672], ["Ga", 0.0, 0.0, 0.4672], ["Ga", 0.1667, 0.3333, 0.4672], ["Ga", 0.3333, 0.6667, 0.4672], ["Ga", 0.3333, 0.1667, 0.4672], ["Ga", 0.5, 0.5, 0.4672], ["Ga", 0.6667, 0.8333, 0.4672], ["Ga", 0.5, 0.0, 0.4672], ["Ga", 0.6667, 0.3333, 0.4672], ["Ga", 0.8333, 0.6667, 0.4672], ["Ga", 0.8333, 0.1667, 0.4672], ["N", 0.1667, 0.6667, 0.4541], ["N", 0.3333, 1.0, 0.4541], ["N", 0.1667, 0.1667, 0.4541], ["N", 0.3333, 0.5, 0.4541], ["N", 0.5, 0.8333, 0.4541], ["N", 0.5, 0.3333, 0.4541], ["N", 0.6667, 0.6667, 0.4541], ["N", 0.8333, 1.0, 0.4541], ["N", 0.6667, 0.1667, 0.4541], ["N", 0.8333, 0.5, 0.4541], ["N", 0.0, 0.8333, 0.4541], ["N", 1.0, 0.3333, 0.4541], ["Ga", 0.1667, 0.6667, 0.4141], ["Ga", 0.3333, 1.0, 0.4141], ["Ga", 0.1667, 0.1667, 0.4141], ["Ga", 0.3333, 0.5, 0.4141], ["Ga", 0.5, 0.8333, 0.4141], ["Ga", 0.5, 0.3333, 0.4141], ["Ga", 0.6667, 0.6667, 0.4141], ["Ga", 0.8333, 1.0, 0.4141], ["Ga", 0.6667, 0.1667, 0.4141], ["Ga", 0.8333, 0.5, 0.4141], ["Ga", 0.0, 0.8333, 0.4141], ["Ga", 1.0, 0.3333, 0.4141], ["N", 0.0, 0.5, 0.401], ["N", 0.1667, 0.8333, 0.401], ["N", 0.0, 0.0, 0.401], ["N", 0.1667, 0.3333, 0.401], ["N", 0.3333, 0.6667, 0.401], ["N", 0.3333, 0.1667, 0.401], ["N", 0.5, 0.5, 0.401], ["N", 0.6667, 0.8333, 0.401], ["N", 0.5, 0.0, 0.401], ["N", 0.6667, 0.3333, 0.401], ["N", 0.8333, 0.6667, 0.401], ["N", 0.8333, 0.1667, 0.401], ["Ga", 0.0, 0.5, 0.361], ["Ga", 0.1667, 0.8333, 0.361], ["Ga", 0.0, 0.0, 0.361], ["Ga", 0.1667, 0.3333, 0.361], ["Ga", 0.3333, 0.6667, 0.361], ["Ga", 0.3333, 0.1667, 0.361], ["Ga", 0.5, 0.5, 0.361], ["Ga", 0.6667, 0.8333, 0.361], ["Ga", 0.5, 0.0, 0.361], ["Ga", 0.6667, 0.3333, 0.361], ["Ga", 0.8333, 0.6667, 0.361], ["Ga", 0.8333, 0.1667, 0.361], ["N", 0.1667, 0.6667, 0.348], ["N", 0.3333, 1.0, 0.348], ["N", 0.1667, 0.1667, 0.348], ["N", 0.3333, 0.5, 0.348], ["N", 0.5, 0.8333, 0.348], ["N", 0.5, 0.3333, 0.348], ["N", 0.6667, 0.6667, 0.348], ["N", 0.8333, 1.0, 0.348], ["N", 0.6667, 0.1667, 0.348], ["N", 0.8333, 0.5, 0.348], ["N", 0.0, 0.8333, 0.348], ["N", 1.0, 0.3333, 0.348], ["H", 0.3333, 1.0, 0.3271], ["H", 0.1667, 0.1667, 0.3271], ["H", 0.3333, 0.5, 0.3271], ["H", 0.5, 0.8333, 0.3271], ["H", 0.6667, 0.6667, 0.3271], ["H", 0.6667, 0.1667, 0.3271], ["H", 0.8333, 0.5, 0.3271], ["H", 0.0, 0.8333, 0.3271], ["H", 1.0, 0.3333, 0.3271], ["Ga", 0.0089, 0.4987, 0.9965], ["Ga", 0.1636, 0.8391, 0.9981], ["Ga", 0.9979, 0.0017, 0.0088], ["Ga", 0.1476, 0.3169, 0.9982], ["Ga", 0.3284, 0.6629, 0.0063], ["Ga", 0.337, 0.167, 0.998], ["Ga", 0.5005, 0.5052, 0.9962], ["Ga", 0.6688, 0.8396, 0.9998], ["Ga", 0.4926, 0.9934, 0.0013], ["Ga", 0.6886, 0.3263, 0.9997], ["Ga", 0.8257, 0.6542, 0.9987], ["Ga", 0.8336, 0.1809, 0.9996], ["N", 0.1662, 0.6731, 0.0127], ["N", 0.3284, 0.0001, 0.0135], ["N", 0.1712, 0.1662, 0.0139], ["N", 0.3245, 0.4898, 0.0107], ["N", 0.4986, 0.8272, 0.0141], ["N", 0.5118, 0.3381, 0.009], ["N", 0.6653, 0.6687, 0.0121], ["N", 0.8328, 0.0089, 0.0133], ["N", 0.6576, 0.1534, 0.0155], ["N", 0.8432, 0.5002, 0.0129], ["N", 0.991, 0.8281, 0.0129], ["N", 0.0007, 0.3374, 0.0147], ["Ga", 0.1641, 0.667, 0.0531], ["Ga", 0.3325, 0.0002, 0.0528], ["Ga", 0.1701, 0.1692, 0.0539], ["Ga", 0.3324, 0.4967, 0.0526], ["Ga", 0.5011, 0.8341, 0.054], ["Ga", 0.5026, 0.3342, 0.0512], ["Ga", 0.6666, 0.6666, 0.0522], ["Ga", 0.8309, 0.0017, 0.0538], ["Ga", 0.6657, 0.1655, 0.054], ["Ga", 0.8351, 0.4997, 0.0526], ["Ga", 0.9989, 0.83, 0.0535], ["Ga", 0.0001, 0.3345, 0.0533], ["N", 0.0, 0.5, 0.0661], ["N", 0.1667, 0.8333, 0.0661], ["N", 0.0, 0.0, 0.0661], ["N", 0.1667, 0.3333, 0.0661], ["N", 0.3333, 0.6667, 0.0661], ["N", 0.3333, 0.1667, 0.0661], ["N", 0.5, 0.5, 0.0661], ["N", 0.6667, 0.8333, 0.0661], ["N", 0.5, 0.0, 0.0661], ["N", 0.6667, 0.3333, 0.0661], ["N", 0.8333, 0.6667, 0.0661], ["N", 0.8333, 0.1667, 0.0661], ["Ga", 0.0, 0.5, 0.1061], ["Ga", 0.1667, 0.8333, 0.1061], ["Ga", 0.0, 0.0, 0.1061], ["Ga", 0.1667, 0.3333, 0.1061], ["Ga", 0.3333, 0.6667, 0.1061], ["Ga", 0.3333, 0.1667, 0.1061], ["Ga", 0.5, 0.5, 0.1061], ["Ga", 0.6667, 0.8333, 0.1061], ["Ga", 0.5, 0.0, 0.1061], ["Ga", 0.6667, 0.3333, 0.1061], ["Ga", 0.8333, 0.6667, 0.1061], ["Ga", 0.8333, 0.1667, 0.1061], ["N", 0.1667, 0.6667, 0.1192], ["N", 0.3333, 1.0, 0.1192], ["N", 0.1667, 0.1667, 0.1192], ["N", 0.3333, 0.5, 0.1192], ["N", 0.5, 0.8333, 0.1192], ["N", 0.5, 0.3333, 0.1192], ["N", 0.6667, 0.6667, 0.1192], ["N", 0.8333, 1.0, 0.1192], ["N", 0.6667, 0.1667, 0.1192], ["N", 0.8333, 0.5, 0.1192], ["N", 0.0, 0.8333, 0.1192], ["N", 1.0, 0.3333, 0.1192], ["Ga", 0.1667, 0.6667, 0.1592], ["Ga", 0.3333, 1.0, 0.1592], ["Ga", 0.1667, 0.1667, 0.1592], ["Ga", 0.3333, 0.5, 0.1592], ["Ga", 0.5, 0.8333, 0.1592], ["Ga", 0.5, 0.3333, 0.1592], ["Ga", 0.6667, 0.6667, 0.1592], ["Ga", 0.8333, 1.0, 0.1592], ["Ga", 0.6667, 0.1667, 0.1592], ["Ga", 0.8333, 0.5, 0.1592], ["Ga", 0.0, 0.8333, 0.1592], ["Ga", 1.0, 0.3333, 0.1592], ["N", 0.0, 0.5, 0.1723], ["N", 0.1667, 0.8333, 0.1723], ["N", 0.0, 0.0, 0.1723], ["N", 0.1667, 0.3333, 0.1723], ["N", 0.3333, 0.6667, 0.1723], ["N", 0.3333, 0.1667, 0.1723], ["N", 0.5, 0.5, 0.1723], ["N", 0.6667, 0.8333, 0.1723], ["N", 0.5, 0.0, 0.1723], ["N", 0.6667, 0.3333, 0.1723], ["N", 0.8333, 0.6667, 0.1723], ["N", 0.8333, 0.1667, 0.1723], ["Ga", 0.0, 0.5, 0.2123], ["Ga", 0.1667, 0.8333, 0.2123], ["Ga", 0.0, 0.0, 0.2123], ["Ga", 0.1667, 0.3333, 0.2123], ["Ga", 0.3333, 0.6667, 0.2123], ["Ga", 0.3333, 0.1667, 0.2123], ["Ga", 0.5, 0.5, 0.2123], ["Ga", 0.6667, 0.8333, 0.2123], ["Ga", 0.5, 0.0, 0.2123], ["Ga", 0.6667, 0.3333, 0.2123], ["Ga", 0.8333, 0.6667, 0.2123], ["Ga", 0.8333, 0.1667, 0.2123], ["N", 0.1667, 0.6667, 0.2254], ["N", 0.3333, 1.0, 0.2254], ["N", 0.1667, 0.1667, 0.2254], ["N", 0.3333, 0.5, 0.2254], ["N", 0.5, 0.8333, 0.2254], ["N", 0.5, 0.3333, 0.2254], ["N", 0.6667, 0.6667, 0.2254], ["N", 0.8333, 1.0, 0.2254], ["N", 0.6667, 0.1667, 0.2254], ["N", 0.8333, 0.5, 0.2254], ["N", 0.0, 0.8333, 0.2254], ["N", 1.0, 0.3333, 0.2254], ["H", 0.3333, 1.0, 0.2462], ["H", 0.1667, 0.1667, 0.2462], ["H", 0.3333, 0.5, 0.2462], ["H", 0.5, 0.8333, 0.2462], ["H", 0.6667, 0.6667, 0.2462], ["H", 0.6667, 0.1667, 0.2462], ["H", 0.8333, 0.5, 0.2462], ["H", 0.0, 0.8333, 0.2462], ["H", 1.0, 0.3333, 0.2462], ["O", 0.5314, 0.9546, 0.6656], ["Dy", 0.5946, 0.0465, 0.8238], ["Dy", 0.952, 0.3095, 0.9358], ["O", 0.7952, 0.2851, 0.9721], ["O", 0.5476, 0.666, 0.6698], ["O", 0.1642, 0.5839, 0.6641], ["O", 0.7767, 0.0805, 0.7201], ["O", 0.3691, 0.4803, 0.7814], ["Sr", 0.9606, 0.4892, 0.6936], ["Sr", 0.0649, 0.042, 0.9424], ["O", 0.5485, 0.759, 0.7331], ["Sr", 0.3307, 0.5708, 0.9279], ["O", 0.8096, 0.6143, 0.6113], ["Sr", 0.6909, 0.2363, 0.8844], ["Sr", 0.7766, 0.3742, 0.8123], ["Dy", 0.326, 0.989, 0.935], ["O", 0.3781, 0.8792, 0.8239], ["Dy", 0.0099, 0.8652, 0.6935], ["O", 0.0216, 0.0699, 0.8688], ["O", 0.2541, 0.5745, 0.607], ["O", 0.527, 0.5337, 0.6129], ["Dy", 0.7737, 0.7667, 0.8167], ["O", 0.8525, 0.2532, 0.8432], ["O", 0.3109, 0.1607, 0.7778], ["Dy", 0.4441, 0.358, 0.8095], ["O", 0.5723, 0.9936, 0.8679], ["O", 0.1893, 0.3127, 0.6653], ["O", 0.3544, 0.8159, 0.9163], ["Sr", 0.2641, 0.0239, 0.8203], ["O", 0.1377, 0.8593, 0.9619], ["Dy", 0.7286, 0.0598, 0.6376], ["O", 0.1178, 0.746, 0.8717], ["Sr", 0.4042, 0.7375, 0.637], ["O", 0.5348, 0.1392, 0.9212], ["O", 0.9273, 0.9022, 0.6088], ["O", 0.3275, 0.1632, 0.613], ["Sr", 0.0172, 0.1548, 0.8225], ["Dy", 0.0073, 0.8658, 0.8775], ["O", 0.2648, 0.8646, 0.6106], ["O", 0.5141, 0.2908, 0.6564], ["O", 0.0478, 0.2241, 0.9673], ["O", 0.5587, 0.5734, 0.8276], ["Dy", 0.3738, 0.3584, 0.6355], ["Dy", 0.7058, 0.7193, 0.9396], ["O", 0.9089, 0.8201, 0.9179], ["Dy", 0.7337, 0.7322, 0.6349], ["O", 0.1847, 0.3027, 0.61], ["Dy", 0.2315, 0.2419, 0.8829], ["Sr", 0.5294, 0.346, 0.9379], ["Sr", 0.0809, 0.0802, 0.6358], ["O", 0.5869, 0.7572, 0.9079], ["O", 0.2672, 0.258, 0.8384], ["Sr", 0.541, 0.236, 0.7517], ["Sr", 0.3026, 0.5181, 0.6957], ["O", 0.8538, 0.6729, 0.6695], ["Dy", 0.3892, 0.0476, 0.6423], ["Dy", 0.0785, 0.4, 0.6328], ["O", 0.1398, 0.3586, 0.9056], ["Sr", 0.0369, 0.9489, 0.7625], ["O", 0.5665, 0.0898, 0.6125], ["Dy", 0.8516, 0.5799, 0.755], ["Dy", 0.5476, 0.5822, 0.7553], ["O", 0.081, 0.5179, 0.9615], ["Dy", 0.545, 0.6089, 0.8719], ["Sr", 0.7268, 0.3688, 0.626], ["O", 0.965, 0.485, 0.6105], ["O", 0.6347, 0.447, 0.7781], ["Sr", 0.2179, 0.2823, 0.7495], ["O", 0.7819, 0.7545, 0.8618], ["O", 0.0038, 0.9164, 0.8137], ["O", 0.6948, 0.8759, 0.9629], ["O", 0.7801, 0.7439, 0.7696], ["O", 0.2102, 0.0504, 0.9036], ["O", 0.4659, 0.9587, 0.9655], ["Dy", 0.5896, 0.9586, 0.931], ["O", 0.4461, 0.4282, 0.7241], ["O", 0.8879, 0.1895, 0.6097], ["Sr", 0.0581, 0.4701, 0.8709], ["O", 0.5339, 0.2183, 0.8267], ["O", 0.7922, 0.6039, 0.9623], ["O", 0.8327, 0.9644, 0.6672], ["O", 0.7549, 0.4188, 0.7243], ["Sr", 0.4005, 0.6679, 0.8132], ["Sr", 0.9952, 0.65, 0.9332], ["O", 0.3237, 0.1657, 0.9607], ["O", 0.9013, 0.4312, 0.9065], ["O", 0.3493, 0.6257, 0.8625], ["O", 0.9381, 0.4697, 0.7756], ["O", 0.053, 0.0542, 0.7162], ["O", 0.173, 0.9454, 0.6623], ["O", 0.9776, 0.1555, 0.7725], ["O", 0.6465, 0.8541, 0.6137], ["O", 0.0601, 0.3632, 0.7208], ["O", 0.8788, 0.2759, 0.6626], ["Dy", 0.8921, 0.2765, 0.754], ["O", 0.4961, 0.5376, 0.9591], ["Sr", 0.0511, 0.7122, 0.6341], ["Sr", 0.7782, 0.9745, 0.8773], ["Dy", 0.6312, 0.8769, 0.6947], ["O", 0.6681, 0.8877, 0.8132], ["O", 0.4563, 0.4235, 0.8969], ["Sr", 0.718, 0.9506, 0.7634], ["Sr", 0.6236, 0.4804, 0.6899], ["Dy", 0.349, 0.8198, 0.8712], ["Dy", 0.9671, 0.1727, 0.6939], ["O", 0.6884, 0.1581, 0.7792], ["O", 0.0081, 0.7526, 0.7298], ["O", 0.7969, 0.112, 0.9165]]}, "structure_after_r2scan": {"lattice_angstrom": [[9.567, 5.524, 0.0], [-9.567, 5.524, 0.0], [0.0, 0.0, 48.938]], "sites_fractional": [["Ga", 0.0009, 0.5012, 0.5735], ["Ga", 0.1883, 0.8402, 0.5748], ["Ga", 0.9859, 0.9794, 0.5741], ["Ga", 0.1714, 0.3299, 0.5731], ["Ga", 0.3207, 0.6504, 0.5737], ["Ga", 0.327, 0.163, 0.5747], ["Ga", 0.5081, 0.5114, 0.5749], ["Ga", 0.6633, 0.8399, 0.5755], ["Ga", 0.5068, 0.0105, 0.5766], ["Ga", 0.6654, 0.3308, 0.5626], ["Ga", 0.8344, 0.6641, 0.575], ["Ga", 0.8479, 0.1731, 0.5731], ["N", 0.1654, 0.667, 0.5598], ["N", 0.3447, 0.0097, 0.5603], ["N", 0.158, 0.1538, 0.5608], ["N", 0.3389, 0.4953, 0.5593], ["N", 0.492, 0.8326, 0.5628], ["N", 0.4977, 0.335, 0.5615], ["N", 0.6727, 0.676, 0.5612], ["N", 0.8309, 0.9988, 0.5602], ["N", 0.675, 0.167, 0.5595], ["N", 0.8331, 0.4994, 0.5588], ["N", 0.0083, 0.8254, 0.5613], ["N", 0.0096, 0.3398, 0.5596], ["Ga", 0.1667, 0.6674, 0.5205], ["Ga", 0.3348, 0.001, 0.5208], ["Ga", 0.1645, 0.1642, 0.521], ["Ga", 0.3337, 0.4995, 0.5203], ["Ga", 0.4985, 0.833, 0.5219], ["Ga", 0.4955, 0.3337, 0.52], ["Ga", 0.6678, 0.6688, 0.5212], ["Ga", 0.833, 0.9991, 0.5206], ["Ga", 0.6674, 0.1627, 0.5194], ["Ga", 0.8368, 0.5035, 0.5192], ["Ga", 0.002, 0.8323, 0.5213], ["Ga", 0.0018, 0.3347, 0.5203], ["N", 0.0, 0.5, 0.5072], ["N", 0.1667, 0.8333, 0.5072], ["N", 0.0, 0.0, 0.5072], ["N", 0.1667, 0.3333, 0.5072], ["N", 0.3333, 0.6667, 0.5072], ["N", 0.3333, 0.1667, 0.5072], ["N", 0.5, 0.5, 0.5072], ["N", 0.6667, 0.8333, 0.5072], ["N", 0.5, 0.0, 0.5072], ["N", 0.6667, 0.3333, 0.5072], ["N", 0.8333, 0.6667, 0.5072], ["N", 0.8333, 0.1667, 0.5072], ["Ga", 0.0, 0.5, 0.4672], ["Ga", 0.1667, 0.8333, 0.4672], ["Ga", 0.0, 0.0, 0.4672], ["Ga", 0.1667, 0.3333, 0.4672], ["Ga", 0.3333, 0.6667, 0.4672], ["Ga", 0.3333, 0.1667, 0.4672], ["Ga", 0.5, 0.5, 0.4672], ["Ga", 0.6667, 0.8333, 0.4672], ["Ga", 0.5, 0.0, 0.4672], ["Ga", 0.6667, 0.3333, 0.4672], ["Ga", 0.8333, 0.6667, 0.4672], ["Ga", 0.8333, 0.1667, 0.4672], ["N", 0.1667, 0.6667, 0.4541], ["N", 0.3333, 1.0, 0.4541], ["N", 0.1667, 0.1667, 0.4541], ["N", 0.3333, 0.5, 0.4541], ["N", 0.5, 0.8333, 0.4541], ["N", 0.5, 0.3333, 0.4541], ["N", 0.6667, 0.6667, 0.4541], ["N", 0.8333, 1.0, 0.4541], ["N", 0.6667, 0.1667, 0.4541], ["N", 0.8333, 0.5, 0.4541], ["N", 0.0, 0.8333, 0.4541], ["N", 1.0, 0.3333, 0.4541], ["Ga", 0.1667, 0.6667, 0.4141], ["Ga", 0.3333, 1.0, 0.4141], ["Ga", 0.1667, 0.1667, 0.4141], ["Ga", 0.3333, 0.5, 0.4141], ["Ga", 0.5, 0.8333, 0.4141], ["Ga", 0.5, 0.3333, 0.4141], ["Ga", 0.6667, 0.6667, 0.4141], ["Ga", 0.8333, 1.0, 0.4141], ["Ga", 0.6667, 0.1667, 0.4141], ["Ga", 0.8333, 0.5, 0.4141], ["Ga", 0.0, 0.8333, 0.4141], ["Ga", 1.0, 0.3333, 0.4141], ["N", 0.0, 0.5, 0.401], ["N", 0.1667, 0.8333, 0.401], ["N", 0.0, 0.0, 0.401], ["N", 0.1667, 0.3333, 0.401], ["N", 0.3333, 0.6667, 0.401], ["N", 0.3333, 0.1667, 0.401], ["N", 0.5, 0.5, 0.401], ["N", 0.6667, 0.8333, 0.401], ["N", 0.5, 0.0, 0.401], ["N", 0.6667, 0.3333, 0.401], ["N", 0.8333, 0.6667, 0.401], ["N", 0.8333, 0.1667, 0.401], ["Ga", 0.0, 0.5, 0.361], ["Ga", 0.1667, 0.8333, 0.361], ["Ga", 0.0, 0.0, 0.361], ["Ga", 0.1667, 0.3333, 0.361], ["Ga", 0.3333, 0.6667, 0.361], ["Ga", 0.3333, 0.1667, 0.361], ["Ga", 0.5, 0.5, 0.361], ["Ga", 0.6667, 0.8333, 0.361], ["Ga", 0.5, 0.0, 0.361], ["Ga", 0.6667, 0.3333, 0.361], ["Ga", 0.8333, 0.6667, 0.361], ["Ga", 0.8333, 0.1667, 0.361], ["N", 0.1667, 0.6667, 0.348], ["N", 0.3333, 1.0, 0.348], ["N", 0.1667, 0.1667, 0.348], ["N", 0.3333, 0.5, 0.348], ["N", 0.5, 0.8333, 0.348], ["N", 0.5, 0.3333, 0.348], ["N", 0.6667, 0.6667, 0.348], ["N", 0.8333, 1.0, 0.348], ["N", 0.6667, 0.1667, 0.348], ["N", 0.8333, 0.5, 0.348], ["N", 0.0, 0.8333, 0.348], ["N", 1.0, 0.3333, 0.348], ["H", 0.3333, 1.0, 0.3271], ["H", 0.1667, 0.1667, 0.3271], ["H", 0.3333, 0.5, 0.3271], ["H", 0.5, 0.8333, 0.3271], ["H", 0.6667, 0.6667, 0.3271], ["H", 0.6667, 0.1667, 0.3271], ["H", 0.8333, 0.5, 0.3271], ["H", 0.0, 0.8333, 0.3271], ["H", 1.0, 0.3333, 0.3271], ["Ga", 0.0093, 0.5008, 0.9966], ["Ga", 0.1634, 0.8405, 0.9979], ["Ga", 0.9976, 0.0028, 0.0082], ["Ga", 0.1461, 0.317, 0.9982], ["Ga", 0.3284, 0.6644, 0.0055], ["Ga", 0.3365, 0.1679, 0.9978], ["Ga", 0.4999, 0.5063, 0.9961], ["Ga", 0.6683, 0.8405, 0.9998], ["Ga", 0.4924, 0.9948, 0.0011], ["Ga", 0.6886, 0.3267, 0.9993], ["Ga", 0.8246, 0.6549, 0.9985], ["Ga", 0.8345, 0.1818, 0.9989], ["N", 0.1665, 0.6745, 0.0126], ["N", 0.3283, 0.0014, 0.0134], ["N", 0.1709, 0.1672, 0.0138], ["N", 0.3241, 0.4909, 0.0107], ["N", 0.4984, 0.8287, 0.0139], ["N", 0.5118, 0.3388, 0.0089], ["N", 0.6647, 0.6695, 0.0121], ["N", 0.8325, 0.0093, 0.0132], ["N", 0.6585, 0.1546, 0.0153], ["N", 0.8424, 0.5007, 0.0126], ["N", 0.9904, 0.8291, 0.0128], ["N", 1.0, 0.3386, 0.0146], ["Ga", 0.1643, 0.6673, 0.0528], ["Ga", 0.3324, 0.0004, 0.0526], ["Ga", 0.17, 0.1691, 0.0537], ["Ga", 0.3321, 0.4969, 0.0524], ["Ga", 0.5009, 0.8341, 0.0537], ["Ga", 0.5029, 0.3344, 0.0509], ["Ga", 0.6665, 0.6668, 0.0521], ["Ga", 0.8309, 0.002, 0.0535], ["Ga", 0.6656, 0.1655, 0.0538], ["Ga", 0.8351, 0.4997, 0.0523], ["Ga", 0.9986, 0.8303, 0.0532], ["Ga", 0.9998, 0.3345, 0.0532], ["N", 0.0, 0.5, 0.0661], ["N", 0.1667, 0.8333, 0.0661], ["N", 0.0, 0.0, 0.0661], ["N", 0.1667, 0.3333, 0.0661], ["N", 0.3333, 0.6667, 0.0661], ["N", 0.3333, 0.1667, 0.0661], ["N", 0.5, 0.5, 0.0661], ["N", 0.6667, 0.8333, 0.0661], ["N", 0.5, 0.0, 0.0661], ["N", 0.6667, 0.3333, 0.0661], ["N", 0.8333, 0.6667, 0.0661], ["N", 0.8333, 0.1667, 0.0661], ["Ga", 0.0, 0.5, 0.1061], ["Ga", 0.1667, 0.8333, 0.1061], ["Ga", 0.0, 0.0, 0.1061], ["Ga", 0.1667, 0.3333, 0.1061], ["Ga", 0.3333, 0.6667, 0.1061], ["Ga", 0.3333, 0.1667, 0.1061], ["Ga", 0.5, 0.5, 0.1061], ["Ga", 0.6667, 0.8333, 0.1061], ["Ga", 0.5, 0.0, 0.1061], ["Ga", 0.6667, 0.3333, 0.1061], ["Ga", 0.8333, 0.6667, 0.1061], ["Ga", 0.8333, 0.1667, 0.1061], ["N", 0.1667, 0.6667, 0.1192], ["N", 0.3333, 1.0, 0.1192], ["N", 0.1667, 0.1667, 0.1192], ["N", 0.3333, 0.5, 0.1192], ["N", 0.5, 0.8333, 0.1192], ["N", 0.5, 0.3333, 0.1192], ["N", 0.6667, 0.6667, 0.1192], ["N", 0.8333, 1.0, 0.1192], ["N", 0.6667, 0.1667, 0.1192], ["N", 0.8333, 0.5, 0.1192], ["N", 0.0, 0.8333, 0.1192], ["N", 1.0, 0.3333, 0.1192], ["Ga", 0.1667, 0.6667, 0.1592], ["Ga", 0.3333, 1.0, 0.1592], ["Ga", 0.1667, 0.1667, 0.1592], ["Ga", 0.3333, 0.5, 0.1592], ["Ga", 0.5, 0.8333, 0.1592], ["Ga", 0.5, 0.3333, 0.1592], ["Ga", 0.6667, 0.6667, 0.1592], ["Ga", 0.8333, 1.0, 0.1592], ["Ga", 0.6667, 0.1667, 0.1592], ["Ga", 0.8333, 0.5, 0.1592], ["Ga", 0.0, 0.8333, 0.1592], ["Ga", 1.0, 0.3333, 0.1592], ["N", 0.0, 0.5, 0.1723], ["N", 0.1667, 0.8333, 0.1723], ["N", 0.0, 0.0, 0.1723], ["N", 0.1667, 0.3333, 0.1723], ["N", 0.3333, 0.6667, 0.1723], ["N", 0.3333, 0.1667, 0.1723], ["N", 0.5, 0.5, 0.1723], ["N", 0.6667, 0.8333, 0.1723], ["N", 0.5, 0.0, 0.1723], ["N", 0.6667, 0.3333, 0.1723], ["N", 0.8333, 0.6667, 0.1723], ["N", 0.8333, 0.1667, 0.1723], ["Ga", 0.0, 0.5, 0.2123], ["Ga", 0.1667, 0.8333, 0.2123], ["Ga", 0.0, 0.0, 0.2123], ["Ga", 0.1667, 0.3333, 0.2123], ["Ga", 0.3333, 0.6667, 0.2123], ["Ga", 0.3333, 0.1667, 0.2123], ["Ga", 0.5, 0.5, 0.2123], ["Ga", 0.6667, 0.8333, 0.2123], ["Ga", 0.5, 0.0, 0.2123], ["Ga", 0.6667, 0.3333, 0.2123], ["Ga", 0.8333, 0.6667, 0.2123], ["Ga", 0.8333, 0.1667, 0.2123], ["N", 0.1667, 0.6667, 0.2254], ["N", 0.3333, 1.0, 0.2254], ["N", 0.1667, 0.1667, 0.2254], ["N", 0.3333, 0.5, 0.2254], ["N", 0.5, 0.8333, 0.2254], ["N", 0.5, 0.3333, 0.2254], ["N", 0.6667, 0.6667, 0.2254], ["N", 0.8333, 1.0, 0.2254], ["N", 0.6667, 0.1667, 0.2254], ["N", 0.8333, 0.5, 0.2254], ["N", 0.0, 0.8333, 0.2254], ["N", 1.0, 0.3333, 0.2254], ["H", 0.3333, 1.0, 0.2462], ["H", 0.1667, 0.1667, 0.2462], ["H", 0.3333, 0.5, 0.2462], ["H", 0.5, 0.8333, 0.2462], ["H", 0.6667, 0.6667, 0.2462], ["H", 0.6667, 0.1667, 0.2462], ["H", 0.8333, 0.5, 0.2462], ["H", 0.0, 0.8333, 0.2462], ["H", 1.0, 0.3333, 0.2462], ["O", 0.5257, 0.9582, 0.6658], ["Dy", 0.5817, 0.044, 0.8228], ["Dy", 0.9483, 0.3107, 0.9354], ["O", 0.7916, 0.2828, 0.9714], ["O", 0.5429, 0.6712, 0.6693], ["O", 0.1573, 0.5855, 0.6637], ["O", 0.7708, 0.0833, 0.7199], ["O", 0.3615, 0.482, 0.7812], ["Sr", 0.9553, 0.4931, 0.6939], ["Sr", 0.0623, 0.0427, 0.9422], ["O", 0.5427, 0.7605, 0.7324], ["Sr", 0.3294, 0.5711, 0.9266], ["O", 0.803, 0.613, 0.6111], ["Sr", 0.6897, 0.2375, 0.8841], ["Sr", 0.768, 0.3696, 0.8109], ["Dy", 0.3223, 0.9896, 0.9343], ["O", 0.3683, 0.8789, 0.8234], ["Dy", 0.0003, 0.8678, 0.6929], ["O", 0.0167, 0.0724, 0.8686], ["O", 0.2539, 0.5748, 0.6073], ["O", 0.5228, 0.535, 0.6127], ["Dy", 0.7651, 0.7681, 0.8162], ["O", 0.8556, 0.2643, 0.8432], ["O", 0.3051, 0.1666, 0.7777], ["Dy", 0.4374, 0.3599, 0.8091], ["O", 0.5673, 0.9973, 0.8667], ["O", 0.1862, 0.3184, 0.6649], ["O", 0.3539, 0.8195, 0.916], ["Sr", 0.2548, 0.0253, 0.8197], ["O", 0.1353, 0.8608, 0.9619], ["Dy", 0.7223, 0.0597, 0.6375], ["O", 0.1163, 0.7525, 0.8723], ["Sr", 0.3964, 0.7421, 0.6373], ["O", 0.5303, 0.1394, 0.9207], ["O", 0.925, 0.9023, 0.609], ["O", 0.3204, 0.1625, 0.6127], ["Sr", 0.011, 0.1582, 0.8223], ["Dy", 0.0016, 0.8692, 0.8777], ["O", 0.2586, 0.8645, 0.6109], ["O", 0.5073, 0.291, 0.655], ["O", 0.0397, 0.2206, 0.9678], ["O", 0.5524, 0.575, 0.8274], ["Dy", 0.3673, 0.359, 0.6347], ["Dy", 0.7014, 0.7206, 0.9392], ["O", 0.9051, 0.823, 0.9179], ["Dy", 0.7259, 0.7308, 0.6346], ["O", 0.1772, 0.3011, 0.6097], ["Dy", 0.225, 0.2431, 0.8826], ["Sr", 0.5252, 0.3469, 0.9373], ["Sr", 0.0743, 0.082, 0.6362], ["O", 0.5844, 0.761, 0.9076], ["O", 0.2612, 0.2615, 0.8382], ["Sr", 0.532, 0.2355, 0.7519], ["Sr", 0.2964, 0.5212, 0.6955], ["O", 0.8447, 0.6759, 0.669], ["Dy", 0.3841, 0.0501, 0.6422], ["Dy", 0.0753, 0.4028, 0.6328], ["O", 0.1336, 0.3589, 0.9053], ["Sr", 0.0241, 0.9484, 0.762], ["O", 0.5599, 0.087, 0.6124], ["Dy", 0.84, 0.58, 0.7543], ["Dy", 0.5389, 0.5832, 0.755], ["O", 0.0771, 0.5183, 0.9613], ["Dy", 0.5401, 0.6125, 0.8716], ["Sr", 0.7268, 0.3697, 0.6267], ["O", 0.9643, 0.4895, 0.6102], ["O", 0.626, 0.4494, 0.7773], ["Sr", 0.2101, 0.2839, 0.7492], ["O", 0.7764, 0.7594, 0.8616], ["O", 0.9941, 0.9201, 0.8129], ["O", 0.6923, 0.877, 0.9627], ["O", 0.7708, 0.7462, 0.7692], ["O", 0.2055, 0.0523, 0.9032], ["O", 0.4616, 0.959, 0.9653], ["Dy", 0.5852, 0.9595, 0.9309], ["O", 0.437, 0.4317, 0.7237], ["O", 0.8814, 0.1927, 0.6097], ["Sr", 0.053, 0.4713, 0.8706], ["O", 0.5245, 0.2174, 0.8252], ["O", 0.7908, 0.6071, 0.9621], ["O", 0.8269, 0.9672, 0.6672], ["O", 0.7443, 0.4227, 0.7235], ["Sr", 0.3942, 0.669, 0.8132], ["Sr", 0.9922, 0.6518, 0.933], ["O", 0.3218, 0.1667, 0.9606], ["O", 0.8973, 0.4331, 0.9066], ["O", 0.3468, 0.6306, 0.8629], ["O", 0.9268, 0.4685, 0.7739], ["O", 0.0444, 0.0561, 0.7156], ["O", 0.1664, 0.9469, 0.6623], ["O", 0.9692, 0.1567, 0.7721], ["O", 0.644, 0.8569, 0.6134], ["O", 0.0516, 0.3642, 0.7203], ["O", 0.874, 0.2792, 0.6622], ["Dy", 0.8832, 0.2741, 0.7532], ["O", 0.4943, 0.5394, 0.9591], ["Sr", 0.0431, 0.715, 0.634], ["Sr", 0.7727, 0.9772, 0.8767], ["Dy", 0.6259, 0.8798, 0.6943], ["O", 0.6574, 0.8866, 0.8127], ["O", 0.4487, 0.4286, 0.8972], ["Sr", 0.708, 0.9498, 0.763], ["Sr", 0.6132, 0.4812, 0.6894], ["Dy", 0.3446, 0.8233, 0.871], ["Dy", 0.9592, 0.175, 0.6937], ["O", 0.6796, 0.1576, 0.7788], ["O", 0.9959, 0.753, 0.7287], ["O", 0.7914, 0.1154, 0.9157]]}, "definitions": "The barrier for holes is the channel's valence edge less the insulator's, and that for electrons is the insulator's conduction edge less the channel's. By our own rule, the glass's valence edge passes over one filled level for every 20 anions, which in oxides usually puts it 0.2 to 0.7 eV under the highest, and with nitrogen can put it further. Its conduction edge passes over up to as many empty levels that are spread over fewer than ten atoms.", "run_times": ["r²SCAN and HSE06 on the channel's crystal in our DFT code (4 atoms): 11 s on 16 vCPUs (Intel Xeon).", "melt, quench and vibrations of the glass with PET-MAD, 6 runs (99 atoms): 1,717 to 1,892 s each on 4 vCPUs (AMD EPYC).", "r²SCAN relaxation of the glass in our DFT code, 6 runs (99 atoms): 137 to 1,111 s each on 16 vCPUs (AMD EPYC, Intel Xeon).", "levels of the glass in our DFT code, once with HSE06 and twice with dielectric-dependent PBE0, 6 runs (99 atoms): 268 to 713 s each on 16 vCPUs (AMD EPYC, Intel Xeon).", "melt and quench of the insulator on the channel with PET-MAD, 10 runs (276 atoms): 581 to 1,395 s each on 16 vCPUs (AMD EPYC, Intel Xeon).", "r²SCAN relaxation of the stack in our DFT code, 10 runs (366 atoms): 501 to 1,278 s each on 16 vCPUs (AMD EPYC, Intel Xeon)."]}